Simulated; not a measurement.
{"formula": "SiO2", "space_group": "Cc", "property": "electric field gradients and quadrupole couplings", "method": {"name": "r²SCAN", "program": "dft", "known_error": "In our tests on 74 crystals, 83 quadrupole couplings of various elements lay typically 10% from the measured ones, and within 25% four times in five, though small ones can be far off."}, "notes": ["The gradients are for atoms at rest. Vzz is the tensor's principal value of largest size. A coupling is the size of eQVzz/h, for the isotope's tabulated quadrupole moment Q (Stone, IAEA, INDC(NDS)-0833, 2021). A site's number counts its element's sites in the structure's order.", "The remaining notes are on the crystal's structure and ground state.", "A real form can lie above another if it is made at high pressure or temperature. DFT can also misrank two forms, as r²SCAN puts rutile above anatase, and hcp Co above bcc.", "The gap in r²SCAN is typically 20 to 30% too narrow, by our tests."], "caution": "Some of these results are doubtful; see the notes after them.", "structure": {"cell": {"a": 18.546, "b": 5.013, "c": 23.824, "beta": 105.89}, "sites": [["Si", "4a", 0, 0.0393, 0], ["Si", "4a", 0.0224, 0.4466, 0.2408], ["Si", "4a", 0.0267, 0.0542, 0.8155], ["Si", "4a", 0.0955, 0.4615, 0.5345], ["Si", "4a", 0.1437, 0.4416, 0.6708], ["Si", "4a", 0.1815, 0.0621, 0.3987], ["Si", "4a", 0.2242, 0.4374, 0.9765], ["Si", "4a", 0.2432, 0.0587, 0.1988], ["Si", "4a", 0.2998, 0.0404, 0.8334], ["Si", "4a", 0.3724, 0.0477, 0.6404], ["Si", "4a", 0.38, 0.4524, 0.0666], ["Si", "4a", 0.3951, 0.4584, 0.3727], ["O", "4a", 0.0314, 0.141, 0.2627], ["O", "4a", 0.0312, 0.3386, -0.0017], ["O", "4a", 0.0351, 0.3594, 0.7967], ["O", "4a", 0.0709, 0.1607, 0.514], ["O", "4a", 0.084, 0.4943, 0.7068], ["O", "4a", 0.0926, 0.0101, 0.3739], ["O", "4a", 0.1037, 0.4986, 0.6029], ["O", "4a", 0.1751, 0.4761, 0.0224], ["O", "4a", 0.1711, 0.1354, 0.6801], ["O", "4a", 0.1957, 0.3652, 0.4215], ["O", "4a", 0.2167, 0.1345, 0.9529], ["O", "4a", 0.2153, 0.3647, 0.194], ["O", "4a", 0.2201, 0.0163, 0.3463], ["O", "4a", 0.2916, 0.0007, 0.7649], ["O", "4a", 0.2943, 0.0117, 0.155], ["O", "4a", 0.3108, 0.4981, 0.0093], ["O", "4a", 0.3245, 0.3426, 0.8523], ["O", "4a", 0.3637, 0.1575, 0.371], ["O", "4a", 0.3732, 0.3522, 0.6187], ["O", "4a", 0.3807, 0.1479, 0.0887], ["O", "4a", 0.4398, -0.0013, 0.1985], ["O", "4a", 0.4428, 0.469, 0.9379], ["O", "4a", 0.4469, 0.4888, 0.3287], ["O", "4a", 0.4573, 0.4875, 0.5503]], "relaxed_in": "r²SCAN", "starting_structure": "a measured one from the Crystallography Open Database"}, "values": {"sites": {"Si1": {"Vzz_1e21_V_per_m2": 0.38, "asymmetry": 0.73}, "Si2": {"Vzz_1e21_V_per_m2": -0.21, "asymmetry": 0.6}, "Si3": {"Vzz_1e21_V_per_m2": 0.3, "asymmetry": 0.73}, "Si4": {"Vzz_1e21_V_per_m2": -0.28, "asymmetry": 0.17}, "Si5": {"Vzz_1e21_V_per_m2": 0.24, "asymmetry": 0.64}, "Si6": {"Vzz_1e21_V_per_m2": -0.39, "asymmetry": 0.79}, "Si7": {"Vzz_1e21_V_per_m2": 0.45, "asymmetry": 0.28}, "Si8": {"Vzz_1e21_V_per_m2": 0.35, "asymmetry": 0.69}, "Si9": {"Vzz_1e21_V_per_m2": 0.25, "asymmetry": 0.95}, "Si10": {"Vzz_1e21_V_per_m2": -0.27, "asymmetry": 0.58}, "Si11": {"Vzz_1e21_V_per_m2": -0.24, "asymmetry": 0.24}, "Si12": {"Vzz_1e21_V_per_m2": -0.34, "asymmetry": 0.59}, "O1": {"Vzz_1e21_V_per_m2": 9.09, "asymmetry": 0.19, "Vzz_axis": "at 18° to its shortest bond (to Si)", "isotope": "17O", "quadrupole_coupling_size_MHz": 5.63, "highest_NQR_line_MHz": 1.68}, "O2": {"Vzz_1e21_V_per_m2": 8.87, "asymmetry": 0.22, "Vzz_axis": "at 19° to its shortest bond (to Si)", "isotope": "17O", "quadrupole_coupling_size_MHz": 5.49, "highest_NQR_line_MHz": 1.63}, "O3": {"Vzz_1e21_V_per_m2": 9.04, "asymmetry": 0.22, "Vzz_axis": "at 18° to its shortest bond (to Si)", "isotope": "17O", "quadrupole_coupling_size_MHz": 5.59, "highest_NQR_line_MHz": 1.66}, "O4": {"Vzz_1e21_V_per_m2": 8.92, "asymmetry": 0.21, "Vzz_axis": "at 18° to its shortest bond (to Si)", "isotope": "17O", "quadrupole_coupling_size_MHz": 5.52, "highest_NQR_line_MHz": 1.64}, "O5": {"Vzz_1e21_V_per_m2": 10.0, "asymmetry": 0.01, "Vzz_axis": "towards a neighbouring Si", "isotope": "17O", "quadrupole_coupling_size_MHz": 6.22, "highest_NQR_line_MHz": 1.87}, "O6": {"Vzz_1e21_V_per_m2": 9.11, "asymmetry": 0.19, "Vzz_axis": "at 18° to its shortest bond (to Si)", "isotope": "17O", "quadrupole_coupling_size_MHz": 5.64, "highest_NQR_line_MHz": 1.68}, "O7": {"Vzz_1e21_V_per_m2": 9.41, "asymmetry": 0.12, "Vzz_axis": "at 13° to its shortest bond (to Si)", "isotope": "17O", "quadrupole_coupling_size_MHz": 5.83, "highest_NQR_line_MHz": 1.74}, "O8": {"Vzz_1e21_V_per_m2": 9.3, "asymmetry": 0.16, "Vzz_axis": "at 15° to its shortest bond (to Si)", "isotope": "17O", "quadrupole_coupling_size_MHz": 5.76, "highest_NQR_line_MHz": 1.72}, "O9": {"Vzz_1e21_V_per_m2": 9.16, "asymmetry": 0.18, "Vzz_axis": "at 17° to its shortest bond (to Si)", "isotope": "17O", "quadrupole_coupling_size_MHz": 5.67, "highest_NQR_line_MHz": 1.69}, "O10": {"Vzz_1e21_V_per_m2": 9.26, "asymmetry": 0.13, "Vzz_axis": "at 16° to its shortest bond (to Si)", "isotope": "17O", "quadrupole_coupling_size_MHz": 5.73, "highest_NQR_line_MHz": 1.71}, "O11": {"Vzz_1e21_V_per_m2": 9.19, "asymmetry": 0.15, "Vzz_axis": "at 16° to its shortest bond (to Si)", "isotope": "17O", "quadrupole_coupling_size_MHz": 5.69, "highest_NQR_line_MHz": 1.7}, "O12": {"Vzz_1e21_V_per_m2": 9.16, "asymmetry": 0.2, "Vzz_axis": "at 17° to its shortest bond (to Si)", "isotope": "17O", "quadrupole_coupling_size_MHz": 5.67, "highest_NQR_line_MHz": 1.69}, "O13": {"Vzz_1e21_V_per_m2": 9.0, "asymmetry": 0.25, "Vzz_axis": "at 18° to its shortest bond (to Si)", "isotope": "17O", "quadrupole_coupling_size_MHz": 5.57, "highest_NQR_line_MHz": 1.65}, "O14": {"Vzz_1e21_V_per_m2": 9.54, "asymmetry": 0.1, "Vzz_axis": "at 13° to its shortest bond (to Si)", "isotope": "17O", "quadrupole_coupling_size_MHz": 5.9, "highest_NQR_line_MHz": 1.77}, "O15": {"Vzz_1e21_V_per_m2": 9.55, "asymmetry": 0.08, "Vzz_axis": "at 13° to its shortest bond (to Si)", "isotope": "17O", "quadrupole_coupling_size_MHz": 5.91, "highest_NQR_line_MHz": 1.77}, "O16": {"Vzz_1e21_V_per_m2": 9.32, "asymmetry": 0.19, "Vzz_axis": "at 16° to its shortest bond (to Si)", "isotope": "17O", "quadrupole_coupling_size_MHz": 5.77, "highest_NQR_line_MHz": 1.72}, "O17": {"Vzz_1e21_V_per_m2": 9.07, "asymmetry": 0.19, "Vzz_axis": "at 18° to its shortest bond (to Si)", "isotope": "17O", "quadrupole_coupling_size_MHz": 5.62, "highest_NQR_line_MHz": 1.67}, "O18": {"Vzz_1e21_V_per_m2": 8.94, "asymmetry": 0.2, "Vzz_axis": "at 18° to its shortest bond (to Si)", "isotope": "17O", "quadrupole_coupling_size_MHz": 5.53, "highest_NQR_line_MHz": 1.65}, "O19": {"Vzz_1e21_V_per_m2": 9.23, "asymmetry": 0.16, "Vzz_axis": "at 17° to its shortest bond (to Si)", "isotope": "17O", "quadrupole_coupling_size_MHz": 5.72, "highest_NQR_line_MHz": 1.71}, "O20": {"Vzz_1e21_V_per_m2": 9.24, "asymmetry": 0.15, "Vzz_axis": "at 17° to its shortest bond (to Si)", "isotope": "17O", "quadrupole_coupling_size_MHz": 5.72, "highest_NQR_line_MHz": 1.71}, "O21": {"Vzz_1e21_V_per_m2": 9.48, "asymmetry": 0.1, "Vzz_axis": "at 13° to its shortest bond (to Si)", "isotope": "17O", "quadrupole_coupling_size_MHz": 5.87, "highest_NQR_line_MHz": 1.76}, "O22": {"Vzz_1e21_V_per_m2": 9.54, "asymmetry": 0.13, "Vzz_axis": "at 13° to its shortest bond (to Si)", "isotope": "17O", "quadrupole_coupling_size_MHz": 5.91, "highest_NQR_line_MHz": 1.77}, "O23": {"Vzz_1e21_V_per_m2": 9.2, "asymmetry": 0.16, "Vzz_axis": "at 15° to its shortest bond (to Si)", "isotope": "17O", "quadrupole_coupling_size_MHz": 5.7, "highest_NQR_line_MHz": 1.7}, "O24": {"Vzz_1e21_V_per_m2": 9.3, "asymmetry": 0.1, "Vzz_axis": "at 16° to its shortest bond (to Si)", "isotope": "17O", "quadrupole_coupling_size_MHz": 5.76, "highest_NQR_line_MHz": 1.72}}}, "ground_state": {"method": "r²SCAN", "program": "dft", "energy_above_hull_meV_per_atom": 7, "magnetic_order": "none"}, "notes_on_the_results": {"notes": ["By Löwdin's projections, O15's p orbital along the axis of Vzz holds 1.59 electrons, and the two across it 1.82 each on average; O22's p orbital along the axis of Vzz holds 1.59 electrons, and the two across it 1.82 each on average; O5's p orbital along the axis of Vzz holds 1.60 electrons, and the two across it 1.83 each on average. These counts move charge from anions to cations, so they compare only between sites with like neighbours, and to about 0.03 electron. In our tests such counts followed large changes of a gradient, but not always those of about 10%.", "Where the asymmetry is near 1, Vzz's sign and axis say little.", "The remaining notes are on the crystal's structure and ground state.", "The crystal lies 7 meV per atom above another structure of this formula, a measured one (COD 9005017) in space group P3_221."]}, "run_times": {"this_property": ["r²SCAN single point with electric field gradients (72 atoms, 48 k-points): 43 s on 16 vCPUs (AMD EPYC).", "r²SCAN single point (72 atoms, 48 k-points): 81 s on 16 vCPUs (AMD EPYC).", "Together these used 33 vCPU-minutes."]}}